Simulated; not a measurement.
{"formula": "Ag2Nb4O11", "space_group": "R3c", "property": "effective masses", "method": {"name": "r²SCAN without spin–orbit coupling or phonons, as the bare bands' conductivity masses, averaged over each edge's carriers at 300 K", "program": "The DFT code and BoltzTraP2 26.3.1", "known_error": "We have no test on bands as narrow as its holes', whose masses depend strongly on the functional, and whose real carriers often hop as small polarons, while in our tests the electrons' masses of 12 semiconductors were 8% off HSE06's."}, "notes": ["A carrier's mass is the harmonic mean over directions.", "The distance to the next band is the least at one k-point, among the states within 0.1 eV of the edge.", "Coordinates of k are in the reciprocal axes of the conventional cell.", "The remaining notes are on the crystal's structure and ground state.", "A measured crystal that otherwise matches it is reported with a distortion to a lower symmetry, which the calculated one lacks.", "r²SCAN puts Cu's and Ag's filled d levels too high, so such a compound's gap is typically 0.8 to 1.5 eV too narrow, and can close."], "values": {"electron_mass_mₑ": 2.0, "electron_masses_by_direction_mₑ": {"in the ab plane": 2.8, "along c": 1.2}, "electron_density_of_states_mass_mₑ": 6.4, "effective_density_of_conduction_states_at_300_K_per_cm3": 4.1e+20, "conduction_bottom_at": "near k = (0.2, 0.2, 0)", "distance_to_the_next_conduction_band_eV": 0.0, "hole_mass_mₑ": 6.3, "hole_masses_by_direction_mₑ": {"in the ab plane": 14, "along c": 3.0}, "hole_density_of_states_mass_mₑ": 13, "effective_density_of_valence_states_at_300_K_per_cm3": 1.2e+21, "valence_top_at": "near k = (0.11, 0.11, 0)", "distance_to_the_next_valence_band_eV": 0.0}, "structure": {"cell": {"a": 6.208, "c": 37.245}, "sites": [["Ag", "6a", 0, 0, 0], ["Ag", "6a", 0, 0, 0.1585], ["Nb", "6a", 0, 0, 0.3272], ["Nb", "18b", 0.0038, 0.3663, 0.0795], ["O", "6a", 0, 0, 0.2405], ["O", "6a", 0, 0, 0.4263], ["O", "18b", 0.0356, 0.2772, 0.3634], ["O", "18b", 0.0833, 0.3878, 0.4685], ["O", "18b", 0.0856, 0.4176, 0.2484]], "relaxed_in": "r²SCAN", "starting_structure": "a calculated one from the Materials Project"}, "ground_state": {"method": "r²SCAN", "program": "dft", "energy_above_hull_meV_per_atom": 5, "magnetic_order": "none"}, "notes_on_the_results": {"notes": ["The remaining notes are on the crystal's structure and ground state.", "The crystal's relaxation began in space group R3 with 34 atoms in the primitive cell, and ended within 0.03 Å of the higher symmetry of space group R3c."]}, "run_times": {"this_property": ["r²SCAN single point with band energies, 5 runs (34 atoms, 32 k-points): from 15 s (bands at 28 k-points) to 2.5 min (bands at 320 k-points) on 16 vCPUs (AMD EPYC), summing to 7.0 min.", "r²SCAN single point with band energies (34 atoms, 32 k-points, bands at 2 k-points): 19 s on 4 vCPUs (AMD EPYC).", "BoltzTraP2, band interpolation and Boltzmann transport (34 atoms, 13 bands, 261 irreducible k-points): 6 s on 4 vCPUs (AMD EPYC).", "Together these used 1.9 vCPU-hours."]}}